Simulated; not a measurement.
{"formula": "Sr2CeIrO6", "space_group": "P2_1/c", "property": "plasma frequency and Fermi velocity", "method": {"name": "r²SCAN", "program": "The DFT code and BoltzTraP2 26.3.1", "known_error": "In our tests on 28 metals, its plasma frequencies missed the measured ones by 13% in the median and were mostly too high, most of all in the magnets Fe and FeSn, at 1.7 and 2.6 times the measured."}, "notes": ["BoltzTraP2 interpolated the bands from 534 irreducible k-points. The sums over the Fermi surface are at 300 K, without spin–orbit coupling. The plasma frequency is Drude's, unscreened. All electrons are taken to have one mean free path λ, which isn't calculated. Correlations that make electrons heavier are left out.", "These are the figures of the magnetic order that is given, and can change much with that order.", "Where Ce's 4f states lie at the Fermi level, their correlation can make the real velocity and plasma frequency far lower.", "The remaining notes are on the crystal's structure and ground state.", "r²SCAN leaves the 4f electron of trivalent Ce at the Fermi level, which can make an insulator a metal. A partly filled 4f shell has several states in r²SCAN, and a calculation can end in one that is up to 0.1 eV per atom above the lowest.", "Without a U, r²SCAN can turn an insulating oxide or halide with moments into a metal.", "The magnetic orders were compared without spin–orbit coupling, which is strong on Ir, and can change which is lowest.", "r²SCAN can give a metal moments that are too large, or that the real one lacks, and can choose the wrong order."], "caution": "Some of these results are doubtful; see the notes after them.", "values": {"plasma_frequency_eV": 0.41, "rms_fermi_velocity_1e5_m_per_s": 0.84, "resistivity_times_mean_free_path_1e-16_ohm_m2": 286, "lowest_plasma_frequency_eV": 0.35, "highest_plasma_frequency_eV": 0.46, "resistivity_times_mean_free_path_along_best_axis_1e-16_ohm_m2": 258, "resistivity_times_mean_free_path_along_worst_axis_1e-16_ohm_m2": 313, "spin_polarisation_of_current_percent": -100}, "structure": {"cell": {"a": 5.841, "b": 5.877, "c": 10.042, "beta": 124.99}, "sites": [["Sr", "4e", 0.2628, 0.0368, 0.7516], ["Ce", "2a", 0, 0, 0], ["Ir", "2d", 0.5, 0, 0.5], ["O", "4e", 0.1887, 0.0178, 0.266], ["O", "4e", 0.2668, 0.7066, 0.0411], ["O", "4e", 0.3438, 0.2293, 0.0418]], "relaxed_in": "r²SCAN", "starting_structure": "a measured one from the Crystallography Open Database"}, "ground_state": {"method": "r²SCAN", "program": "dft", "energy_above_hull_meV_per_atom": 15, "magnetic_order": "ferromagnetic", "kind_of_order_is_decided_in_this_method": false}, "notes_on_the_results": {"notes": ["The plasma frequency is 0.46 eV along b, 0.41 at 2° from a and 0.35 at 2° from the normal to the ab plane, with a root mean square of 0.41.", "The resistivity times λ is 258 × 10⁻¹⁶ Ω m² along b, 293 at 26° from [101] and 313 at 8° from [10−1], with a harmonic mean of 286.", "The mean plasma frequency is 0.00 eV for the majority spin and 0.41 eV for the minority spin, which add in squares. In these sums the two spins have 0.00 and 0.13 states per eV and atom. With one relaxation time, the current's spin polarisation is 100%, in favour of the minority spin.", "In this method it has few carriers, whose number rests on a slight overlap of the bands, so these figures are only rough.", "The remaining notes are on the crystal's structure and ground state.", "The magnetic order is undecided, since the lowest states are too close to rank with confidence.", "Spin–orbit coupling takes the ground state's density of states at the Fermi level from 0.16 to 0.24 per eV per atom."]}, "run_times": {"this_property": ["r²SCAN single point with band energies, 5 runs (20 atoms, 336 k-points, spin-polarised): from 1.9 min (bands at 217 k-points) to 4.0 min (bands at 534 k-points) on 16 vCPUs (AMD EPYC), summing to 13 min.", "BoltzTraP2, band interpolation and Boltzmann transport, 3 runs (20 atoms, 10 bands): from 3 s (84 irreducible k-points) to 3 s (534 irreducible k-points) on 4 vCPUs (AMD EPYC), summing to 9 s.", "Together these used 3.5 vCPU-hours."]}}